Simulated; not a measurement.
{"formula": "Rh5IrZn4", "space_group": "P4/mmm", "property": "plasma frequency and Fermi velocity", "method": {"name": "r²SCAN", "program": "The DFT code and BoltzTraP2 26.3.1", "known_error": "In our tests on 28 metals, its plasma frequencies missed the measured ones by 13% in the median and were mostly too high, most of all in the magnets Fe and FeSn, at 1.7 and 2.6 times the measured."}, "notes": ["BoltzTraP2 interpolated the bands from 1020 irreducible k-points. The sums over the Fermi surface are at 300 K, without spin–orbit coupling. The plasma frequency is Drude's, unscreened. All electrons are taken to have one mean free path λ, which isn't calculated. Correlations that make electrons heavier are left out."], "values": {"plasma_frequency_eV": 5.07, "rms_fermi_velocity_1e5_m_per_s": 5.15, "resistivity_times_mean_free_path_1e-16_ohm_m2": 10.6, "lowest_plasma_frequency_eV": 3.16, "highest_plasma_frequency_eV": 5.8, "resistivity_times_mean_free_path_along_best_axis_1e-16_ohm_m2": 7.95, "resistivity_times_mean_free_path_along_worst_axis_1e-16_ohm_m2": 31.4}, "structure": {"cell": {"a": 2.889, "c": 16.083}, "sites": [["Rh", "1a", 0, 0, 0], ["Rh", "2g", 0, 0, 0.1931], ["Rh", "2g", 0, 0, 0.3909], ["Ir", "1d", 0.5, 0.5, 0.5], ["Zn", "2h", 0.5, 0.5, 0.0966], ["Zn", "2h", 0.5, 0.5, 0.2895]], "relaxed_in": "r²SCAN", "starting_structure": "a calculated one from the Alexandria database"}, "ground_state": {"method": "r²SCAN", "program": "dft", "energy_above_hull_meV_per_atom": 53, "magnetic_order": "none"}, "notes_on_the_results": {"notes": ["The plasma frequency is 5.80 eV in the ab plane and 3.16 along c, with a root mean square of 5.07. On their own k-mesh, these sums have 0.50 states per eV and atom at the Fermi level.", "The resistivity times λ is 7.95 × 10⁻¹⁶ Ω m² in the ab plane and 31.4 along c, with a harmonic mean of 10.6."]}, "run_times": {"this_property": ["r²SCAN single point with band energies (10 atoms, 392 k-points, bands at 70 k-points): 20 s on 4 vCPUs (AMD EPYC).", "r²SCAN single point with band energies, 6 runs (10 atoms, 392 k-points): from 13 s (bands at 162 k-points) to 32 s (bands at 1,020 k-points) on 16 vCPUs (AMD EPYC), summing to 1.8 min.", "BoltzTraP2, band interpolation and Boltzmann transport, 4 runs (10 atoms, 15 bands): from 6 s (70 irreducible k-points) to 17 s (1,020 irreducible k-points) on 4 vCPUs (AMD EPYC), summing to 40 s.", "Together these used 33 vCPU-minutes."]}}